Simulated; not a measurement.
{"formula": "PdPtCuIn", "space_group": "Pmmm", "property": "electric field gradients and quadrupole couplings", "method": {"name": "r²SCAN", "program": "our DFT code", "known_error": "These runs use's own PAW data, which differ from the ground state's."}, "notes": ["The gradients are for atoms at rest. Vzz is the tensor's principal value of largest size. A coupling is the size of eQVzz/h, for the isotope's tabulated quadrupole moment Q (Stone, IAEA, INDC(NDS)-0833, 2021).", "Spin–orbit coupling is left out, which can move the gradients at and beside Pt and In. In our tests it moved some heavy elements' by next to nothing, and Bi's in Bi₂Se₃ by over half.", "We haven't compared a gradient at Pt with measurement, so the known error doesn't cover it."], "caution": "Some of these results are doubtful; see the notes after them.", "structure": {"cell": {"a": 3.714, "b": 4.037, "c": 4.087}, "sites": [["Pd", "1a", 0, 0, 0], ["Pt", "1g", 0, 0.5, 0.5], ["Cu", "1d", 0.5, 0, 0.5], ["In", "1f", 0.5, 0.5, 0]], "relaxed_in": "r²SCAN", "starting_structure": "a calculated one from the Alexandria database"}, "values": {"sites": {"Pd": {"Vzz_1e21_V_per_m2": -7.3, "asymmetry": 0.91, "isotope": "105Pd", "quadrupole_coupling_size_MHz": 116, "highest_NQR_line_MHz": 31.3}, "Pt": {"Vzz_1e21_V_per_m2": -15.2, "asymmetry": 0.94, "Vzz_axis": "along b"}, "Cu": {"Vzz_1e21_V_per_m2": -3.06, "asymmetry": 0.38, "isotope": "63Cu", "quadrupole_coupling_size_MHz": 16.3, "highest_NQR_line_MHz": 8.33}, "In": {"Vzz_1e21_V_per_m2": 3.82, "asymmetry": 0.65, "isotope": "115In", "quadrupole_coupling_size_MHz": 71.4, "highest_NQR_line_MHz": 11.5}}}, "ground_state": {"method": "r²SCAN", "program": "our DFT code", "energy_above_hull_meV_per_atom": 17, "magnetic_order": "none"}, "notes_on_the_results": {"notes": ["By Löwdin's projections in our DFT code, Pt's d orbitals hold 9.17 electrons, and dxy + dx²−y² − (dxz + dyz)/2 − dz² is −0.06, with z along the axis of Vzz. These counts move charge from anions to cations, so they compare only between sites with like neighbours, and to about 0.03 electron. A positive imbalance makes Vzz more positive, but uneven p orbitals, which aren't counted, often outweigh it.", "The gradient at Pd and Pt is what is left of large parts that cancel. In our repeats of gradients over 0.3 × 10²¹ V/m² that passed our other checks, our DFT code's and VASP's sizes differed by over a quarter at 3 of 36 sites of Pd.", "At Pd, Cu and In, a coarser mesh of k-points may change the gradient by up to a quarter, or by 0.04 × 10²¹ V/m² where it is small.", "Where the asymmetry is near 1, Vzz's sign and axis say little.", "The remaining notes are on the crystal's structure and ground state.", "The crystal lies 17 meV per atom above another structure of this formula, one from OQMD in space group I-4m2."]}, "run_times": {"this_property": ["Our DFT code, r²SCAN single point with electric field gradients (4 atoms, 15,960 k-points): 2.1 min on 4 vCPUs (Intel Xeon).", "Our DFT code, r²SCAN single point with electric field gradients on a coarser k-mesh as a check (4 atoms, 6,000 k-points): 23 s on 4 vCPUs (Intel Xeon).", "Our DFT code, r²SCAN single point (4 atoms, 3,432 k-points): 52 s on 4 vCPUs (Intel Xeon).", "Together these used 13 vCPU-minutes."]}}